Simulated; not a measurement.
{"formula": "K4PdP2S8", "space_group": "P-1", "property": "Seebeck coefficient against doping and temperature", "of": {"carriers": "holes"}, "method": {"name": "Boltzmann equation at a constant relaxation time, on HSE06's bands with spin–orbit coupling, as our own script fitted them to its levels and r²SCAN's", "program": "The DFT code and BoltzTraP2 26.3.1", "known_error": "In our only tests with gaps over 1 eV in r²SCAN, on three oxides and TiCoSb, whose gaps reach 2.2 eV, it fell short of all 14 measured coefficients, typically by a third. Our checks add no k-points between the lines that a note describes, so a value can occasionally be off by several times what they show, above all where many bands cross near an edge, as in a supercell."}, "notes": ["Each mass is that of one parabolic band with as many holes and the same conductivity or Seebeck coefficient.", "The values without an axis are for grains of all orientations side by side. In so low a symmetry the axes are the conductivity's principal ones, which are found anew at each doping and temperature.", "While one sign of carrier conducts, the coefficient depends on how the relaxation time changes with energy, and not on its length. The second set of values has scattering in proportion to the density of states, which in doped crystals missed measurements by more, nearly always falling short, and sometimes had the wrong sign.", "Doping only moves the Fermi level in the static crystal's bands, which is crude at 10²¹ per cm³. Phonon drag and polarons are left out, and whether the crystal can be so doped or so heated isn't calculated.", "The remaining notes are on the crystal's structure and ground state.", "The gap in r²SCAN+rVV10 is typically 20 to 30% too narrow, by our tests."], "caution": "Some of these results are doubtful; see the notes after them.", "structure": {"cell": {"a": 6.335, "b": 6.812, "c": 8.939, "alpha": 88.46, "beta": 81.84, "gamma": 84.4}, "sites": [["K", "2i", 0.2486, 0.7848, 0.5289], ["K", "2i", 0.2962, 0.3341, 0.1409], ["Pd", "1a", 0, 0, 0], ["P", "2i", 0.1728, 0.2719, 0.7371], ["S", "2i", 0.1369, 0.8074, 0.1923], ["S", "2i", 0.2177, 0.533, 0.8214], ["S", "2i", 0.2446, 0.2629, 0.5098], ["S", "2i", 0.3289, 0.041, 0.8492]], "relaxed_in": "r²SCAN+rVV10", "starting_structure": "a calculated one from the Materials Project"}, "values": {"net_doping_per_cm3": [1e+18, 1e+19, 1e+20, 1e+21], "seebeck_coefficient_microvolt_per_K": {"300 K": [672, 474, 278, 100], "600 K": [751, 553, 355, 164], "900 K": [792, 594, 396, 201]}, "seebeck_coefficient_with_scattering_by_density_of_states_microvolt_per_K": {"300 K": [626, 427, 230, 42], "600 K": [710, 512, 314, 128], "900 K": [766, 568, 371, 182]}, "seebeck_coefficient_by_axis_microvolt_per_K": {"best conducting": {"300 K": [670, 472, 275, 91], "600 K": [746, 548, 350, 159], "900 K": [791, 593, 395, 201]}, "second": {"300 K": [662, 464, 267, 89], "600 K": [742, 544, 346, 156], "900 K": [783, 584, 386, 191]}, "third": {"300 K": [762, 564, 369, 178], "600 K": [804, 605, 406, 202], "900 K": [821, 623, 424, 222]}}, "conductivity_over_relaxation_time_1e18_per_ohm_m_s": {"300 K": [0.0085, 0.085, 0.83, 6.0], "600 K": [0.005, 0.05, 0.49, 4.1], "900 K": [0.0037, 0.037, 0.36, 3.3]}, "conductivity_over_relaxation_time_by_axis_1e18_per_ohm_m_s": {"best conducting": {"300 K": [0.014, 0.14, 1.3, 9.5], "600 K": [0.0077, 0.077, 0.75, 6.2], "900 K": [0.0056, 0.056, 0.55, 4.9]}, "second": {"300 K": [0.01, 0.1, 1.0, 6.7], "600 K": [0.0057, 0.057, 0.55, 4.5], "900 K": [0.004, 0.04, 0.39, 3.4]}, "third": {"300 K": [0.0016, 0.016, 0.16, 2.0], "600 K": [0.0017, 0.017, 0.17, 1.7], "900 K": [0.0015, 0.015, 0.15, 1.5]}}, "fermi_level_below_the_valence_band_top_eV": {"300 K": [-0.15, -0.09, -0.03, 0.05], "600 K": [-0.36, -0.24, -0.12, 0.02], "900 K": [-0.58, -0.4, -0.22, -0.03]}, "conductivity_mass_in_electron_masses": {"300 K": [3.3, 3.3, 3.4, 4.7], "600 K": [5.6, 5.6, 5.7, 6.8], "900 K": [7.6, 7.6, 7.7, 8.6]}, "seebeck_mass_in_electron_masses": {"300 K": [4.0, 4.0, 4.0, 3.6], "600 K": [3.7, 3.7, 3.7, 3.5], "900 K": [3.4, 3.4, 3.4, 3.2]}, "highest_power_factor_over_relaxation_time_1e10_W_per_m_K2_s": {"300 K": 8.2, "600 K": 11, "900 K": 13}, "doping_at_that_power_factor_per_cm3": {"300 K": 3e+20, "600 K": 7e+20, "900 K": 1e+21}, "seebeck_coefficient_at_that_power_factor_microvolt_per_K": {"300 K": 178, "600 K": 188, "900 K": 201}, "gap_of_these_bands_eV": 2.82}, "ground_state": {"method": "r²SCAN+rVV10", "program": "dft", "energy_above_hull_meV_per_atom": 0, "magnetic_order": "none"}, "notes_on_the_results": {"notes": ["The bands are r²SCAN's, corrected by a fit to HSE06's own levels at 37 k-points. Near the edges the fit misses a point that is left out of it by about 4 meV, on average.", "The bands have a gap of 2.82 eV, against a gap of 1.91 eV in r²SCAN with spin–orbit coupling.", "Within 0.3 eV of their top, the valence bands have maxima at the zone-boundary point k = (0.5, 0, 0) (one valley), at the zone-boundary point k = (0.5, 0.5, 0) (one valley, 0.07 eV lower), at a point near k = (0.13, 0.02, 0.08) (2 valleys, 0.12 eV lower) and at Γ (one valley, 0.19 eV lower). Here k is in the reciprocal axes of the conventional cell. Valleys with a barrier of under 15 meV between them count as one. Where two bands cross, the interpolation can make the crossing look like a valley.", "The sums count the calculated bands' states within 1.2 eV of the band edges, with BoltzTraP2's limit on the Fermi function's argument (fd._FD_XMAX) set to 60. For the second set, our script finds the mean squared velocity at each energy in bins of 0.005 meV, on up to eight randomly shifted k-meshes.", "BoltzTraP2 interpolated the bands from 628 k-points that symmetry leaves distinct, and misses further points near the edges by about 1 meV. The crystal's lattice planes lie up to 8.8 Å apart, so each k-point near a band edge was put on a line of 12 across the zone, at right angles to those planes. As a check, the sums were repeated with lines of half as many, and with a Fourier series that is smoother from one line to the next, each time with other random shifts. That changes the given tables of Seebeck coefficients and conductivities by 1% or less, with a coefficient's size taken as at least 86 μV/K and at most 500.", "The highest power factor is sought among the dopings of 10¹⁷ to 10²¹ per cm³ that give the coefficient the carriers' own sign, and leave the Fermi level within 0.5 eV of the gap. At 900 K it is still rising at one of those limits."]}, "run_times": {"this_property": ["r²SCAN single point (15 atoms, 24 k-points): 14 s on 4 vCPUs (AMD EPYC).", "r²SCAN single point (15 atoms, 108 k-points): 12 s on 16 vCPUs (AMD EPYC).", "r²SCAN single point with band energies (15 atoms, 24 k-points, bands at 106 k-points): 13 s on 16 vCPUs (AMD EPYC).", "r²SCAN single point with band energies (15 atoms, 24 k-points, bands at 16 k-points): 19 s on 4 vCPUs (AMD EPYC).", "r²SCAN+SOC single point with band energies, 5 runs (15 atoms, 24 k-points): from 9 s (bands at 7 k-points) to 42 s (bands at 76 k-points) on 16 vCPUs, summing to 2.4 min.", "Gaussian-process model of a hybrid's correction to the bands, 3 runs: 1 s each on 4 vCPUs (Intel Xeon), summing to 3 s.", "HSE06+SOC single point with band energies, 2 runs (15 atoms, 12 k-points, light settings): 88 s (bands at 12 k-points) and 96 s (bands at 18 k-points) on 16 vCPUs (AMD EPYC).", "r²SCAN+SOC single point with band energies, 4 runs (15 atoms, 24 k-points, bands at 107 k-points): 40 s to 1.9 min each on 16 vCPUs (Intel Xeon), summing to 4.7 min.", "BoltzTraP2, band interpolation and Boltzmann transport, 3 runs (15 atoms, 10 bands): from 9 s to 12 s (both of those: 628 irreducible k-points) on 4 vCPUs (AMD EPYC), summing to 32 s.", "BoltzTraP2, band interpolation and search for valleys (15 atoms, 10 bands, 206 irreducible k-points): 3 s on 4 vCPUs (AMD EPYC).", "Together these used 2.9 vCPU-hours."]}}